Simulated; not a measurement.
{"formula": "Y2RhAl", "space_group": "P2_1/m", "property": "orbital make-up of the electronic states", "method": {"name": "r²SCAN, with Löwdin's projections of the states", "program": "our DFT code", "known_error": "In our tests on 61 crystals, our DFT code and VASP agreed within 0.05 eV on a centre and 1 point on a share nine times in ten, but another choice of orbitals often changes a share by 10 to 60% of itself, and typically moves a centre by 0.1 eV, or by 0.3 for an early metal's d and 0.7 for a metal's p."}, "notes": ["Our DFT code projects the states on free atoms' orbitals, made orthogonal by Löwdin's method, and our own script averages over energy, so counts and shares are approximate.", "A shell's centre is the mean energy of the middle 80% of its filled states, over all its element's atoms, and its marks are the means around their 10% and 90% points. Its count includes its share of the bonds, so a formally empty shell has one too.", "Energies are from the Fermi level, and states are counted down to −12 eV, or −17 for Y 4d and Al 3p. A shell may have gaps between its marks, so its centre is a mean and needn't be a level. Weight in a distant band can pull a mark far out, and the centre too.", "Densities of states are of both spins, and are converged to about 5%, except beside narrow peaks and in dips. Those at the Fermi level are averaged over about 0.1 eV, so beside a steep edge they take in its tail.", "The rest of the states lies in shells that aren't named, such as most elements' outer s, or in no orbital, as between the atoms. Most metals' empty p shells aren't projected on, so their neighbours' counts and shares take in part of that weight.", "The d shell of Y is wide enough to take in part of the neighbours' states, so its weight in the filled states and at the Fermi level can be too high."], "structure": {"cell": {"a": 6.101, "b": 3.761, "c": 8.61, "beta": 108.67}, "sites": [["Y", "2e", 0.1934, 0.25, 0.4049], ["Y", "2e", 0.7336, 0.25, 0.9466], ["Rh", "2e", 0.1198, 0.25, 0.791], ["Al", "2e", 0.6477, 0.25, 0.2854]], "relaxed_in": "r²SCAN", "starting_structure": "a calculated one from the Alexandria database"}, "values": {"filled_shells": {"Y 4d": {"electrons_per_atom": 1.9, "centre_eV": -1.84, "lower_mark_eV": -4.2, "upper_mark_eV": -0.3}, "Rh 4d": {"electrons_per_atom": 8.4, "centre_eV": -2.66, "lower_mark_eV": -3.5, "upper_mark_eV": -1.7}, "Al 3p": {"electrons_per_atom": 2.3, "centre_eV": -2.04, "lower_mark_eV": -3.9, "upper_mark_eV": -0.3}}, "states_at_the_fermi_level_per_eV_per_atom": 0.8, "mean_states_per_eV_per_atom_in_ranges_from_the_fermi_level": {"−1.5 to 0 eV": 0.64, "−0.3 to 0 eV": 0.73, "0 to 0.3 eV": 0.78, "0 to 1.5 eV": 0.82}, "shares_at_the_fermi_level_percent": {"Y 4d": 55, "Al 3p": 23, "Rh 4d": 10, "the rest": 13}, "states_at_the_fermi_level_per_eV_per_atom_of_its_element": {"Y 4d": 0.88, "Rh 4d": 0.3, "Al 3p": 0.73}}, "ground_state": {"method": "r²SCAN", "program": "our DFT code", "energy_above_hull_meV_per_atom": 70, "magnetic_order": "none"}, "notes_on_the_results": {"notes": ["Within 1.5 eV of the Fermi level the density of states, per eV and atom and averaged over about 0.1 eV, is highest (1.03) at +0.65 eV. Within 1.5 eV of the Fermi level it is lowest (0.42) at −1.35 eV."]}, "run_times": {"this_property": ["Our DFT code, r²SCAN single point with density of states (8 atoms, 300 k-points, 1,728-point k-mesh for the density of states): 23 s on 16 vCPUs (AMD EPYC)."]}}